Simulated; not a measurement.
{"step": "Al(N(CH3)2)(acac)* → Al(N(CH3)2)* + acac*", "abbreviations": {"acac": "acetylacetonate, C5H7O2"}, "face": "θ-CuAl₂(101)", "about": "Part of a network of reactions for the thermal atomic layer deposition of CuAl2 on itself. The slab was cut from the crystal at rev-vdW-DF2's lattice (a = 6.044, c = 4.870 Å), and is 6.3 Å thick, with its lowest 42% of atoms held and Al and Cu outermost. In rev-vdW-DF2 its surface energy is 20% above that of the lowest face that was tried, (001), at chemical potentials midway between those of the film's equilibria with its two neighbouring solids. In rev-vdW-DF2's tests of this slab with Cl, CO and an adatom, a finer k-mesh than the energies' moved an energy of adsorption by up to 0.03 eV (2.5%), a wider cell (where the site was the same) by 0.01 eV (1.1%), and more held layers by 0.11 eV (10.4%), where the percentages are of those energies' mean size. By rev-vdW-DF2's static energies this ending would take up more Al even at the film's Al-poor limit, so a lone fragment here binds to a face that would probably be partly covered. The film is taken to be this form of the crystal, though it may grow in another, or be amorphous.", "method": "Plane-wave PAW DFT in our DFT code. rev-vdW-DF2 made the structures and vibrations, from starts that learned potentials proposed, and r²SCAN+rVV10, optB88-vdW and RPBE are single points on those structures. optB88-vdW is close kin to rev-vdW-DF2, so their agreement shows little, and RPBE has no dispersion, so it binds large fragments too weakly. A star marks what is adsorbed. Each fragment is alone in its cell on a clean face, where a film that grows is crowded and rough. Energies are electronic, with no zero-point energy unless they say so. The slab is Al64Cu32, with its lowest 40 atoms held, in a cell of 1.88 nm² by 25 Å, with a dipole correction. Its k-mesh is 2×2 shifted for structures and 2×2 shifted for energies, which are extrapolated from a Gaussian smearing of 0.2 eV. Each energy had a search for lower electronic states. rev-vdW-DF2's also tested for a magnet, and the other methods have spin only where it found one. Wavenumbers are with the slab held still, so by the reduced mass the stretch of a bond to one of its atoms is too low, by up to about half where that atom is much the lighter. Reactants and products are each at their lowest found, and apart, from runs that aren't among those timed here. Atoms count as bonded within 1.22 times the sum of their covalent radii plus 0.1 Å, and hollows of different stacking aren't told apart.", "search": "The learned potential PET-MAD began 32 scans, and refined the lowest, which it also tried at 24 other places. Another learned potential climbed from 32 copies of the lowest tops. DFT tried 2 of the lowest paths, and a lower one may exist. Moves between sites and conformers are taken to be faster than the step. One calculator jumped between all these structures, which is the likely cause of any warning on its trajectory's energy.", "known_errors": ["Against 15 barriers of small molecules on Ru, Rh, Ir and NiAl, derived from measurements (three are those of functionals that match molecular beams, one of them RPBE), the mean absolute error was 0.41 eV (46% of the mean size) in rev-vdW-DF2, 0.50 (55%) in r²SCAN+rVV10, 0.35 (39%) in optB88-vdW and 0.16 (18%) in RPBE. On average rev-vdW-DF2 put the 7 from the gas 0.56 eV (77%) too low, the 5 splittings on the surface 0.29 eV (31%) too low and the 3 recombinations 0.28 eV (22%) too high. In rev-vdW-DF2, 29 differences between them of over 0.2 eV (0.87 on average) were 58% off, and 86% had the right sign. So rev-vdW-DF2 missed our pass mark (0.2 eV and 25%, with differences under 50% off and 85% right in sign). RPBE met it. Trends between faces are barely tested. No measured case had a halogen, a precursor or a large ligand, or was on Mo or a silicide.", "In all 26 whole reactions that were checked against tabulated enthalpies (of metal halides, carbonyls and RuO₄), all four methods put the way from the gaseous precursor to the film too far uphill, by a mean 1.6 to 1.9 eV a molecule (47% to 57% of the mean size). Their spread doesn't show this error, and how it's shared among the steps is unknown.", "A random 162 steps were searched again on PET-MAD alone, about three times as hard and from another seed. In rev-vdW-DF2 its top was over 0.1 eV lower (about 14% of a typical barrier) in 24, and that much higher in 11. Only 10 of the lower ones were converged saddles that lead to the products, and those were at most 0.5 eV lower.", "As a test of the program alone, VASP made r²SCAN+rVV10 single points on the same structures for 1099 steps of smaller fragments without spin. Its barriers differed from our DFT code's by a mean 0.004 eV (0.6% of their mean size), and by at most 0.03."], "outcome": "The top is a saddle that was converged on DFT's forces, with a negative curvature along its mode. DFT relaxations from its two sides gave the structures before and after it. Those could stop at 0.05 eV/Å, so either may be a shelf and no true minimum. It's the highest point of a path of several stages, not all of which DFT followed.", "top_above_the_reactants_eV": {"rev-vdW-DF2": 1.38, "r²SCAN+rVV10": 1.41, "optB88-vdW": 1.49, "RPBE": 1.19, "range": "0.30 eV, 22% of their mean size (0.11 eV without RPBE)"}, "reaction_energy_eV": {"rev-vdW-DF2": 0.69, "r²SCAN+rVV10": 0.66, "optB88-vdW": 0.84, "RPBE": 0.34, "range": "0.50 eV, 79% of their mean size (0.18 eV without RPBE)", "signs": "agree"}, "rates": {"about": "By transition-state theory, at kT/h over the highest in free energy of the top and the two sides, with no tunnelling, diffusion or count of equivalent paths. Where two fragments meet, a constant is per site, and is to be multiplied by both coverages. The adsorbate's atoms vibrate harmonically on a rigid slab, with imaginary modes and those under 50 cm⁻¹ raised to that, which understates the entropy of what is loosely bound.", "°C": [200, 300, 400], "forward": {"rev-vdW-DF2_zero_point_change_to_the_top_eV": -0.02, "rev-vdW-DF2_prefactor_over_the_top_at_300_°C_per_s": "1.7e+13", "log10_rate_constant_per_s": {"rev-vdW-DF2": [-1.3, 1.3, 3.1], "r²SCAN+rVV10": [-1.7, 1.0, 2.8], "optB88-vdW": [-2.5, 0.3, 2.3], "RPBE": [0.7, 2.9, 4.5], "range": [3.2, 2.6, 2.2], "range_without_RPBE": [1.2, 1.0, 0.8]}}, "backward": {"rev-vdW-DF2_zero_point_change_to_the_top_eV": -0.02, "rev-vdW-DF2_prefactor_over_the_top_at_300_°C_per_s": "9.1e+11", "log10_rate_constant_per_s": {"rev-vdW-DF2": [4.9, 6.1, 7.0], "r²SCAN+rVV10": [4.1, 5.5, 6.5], "optB88-vdW": [5.3, 6.4, 7.3], "RPBE": [3.1, 4.7, 5.7], "range": [2.2, 1.7, 1.6], "range_without_RPBE": [1.2, 0.9, 0.8]}}}, "in_rev-vdW-DF2": {"apart": {"Al(N(CH3)2)(acac)*": "Al to 2 Al and 1 Cu; C to 1 Al; O to 1 Al; N to 1 Al", "Al(N(CH3)2)*": "Al to 5 Al and 1 Cu; N to 1 Al", "acac*": "O to 1 Al (×2)"}, "along_the_path": {"before": {"eV_against_the_top_on_the_structures_mesh": -0.39, "parting_Al1–O15_Å": 1.82, "bonded": "Al to 4 Al and 1 Cu; O to 1 Al; N to 1 Al"}, "top": {"eV_against_the_top_on_the_structures_mesh": 0.0, "parting_Al1–O15_Å": 2.64, "bonded": "Al to 5 Al and 1 Cu; O to 1 Al (×2); N to 1 Al"}, "after": {"eV_against_the_top_on_the_structures_mesh": -0.56, "parting_Al1–O15_Å": 4.9, "bonded": "Al to 5 Al and 1 Cu; O to 1 Al (×2); N to 1 Al"}}, "at_the_top": {"bonds_to_the_slab_Å": {"Al1–Cu(s)": [2.43], "Al1–Al(s)": [2.73, 2.75, 2.79, 2.92, 3.1], "O7–Al(s)": [1.81], "O15–Al(s)": [1.9], "N20–Al(s)": [2.07]}, "own_bonds_Å": {"C2–C6": 1.49, "C6–O7": 1.3, "C6–C8": 1.4, "C8–C10": 1.4, "C10–C11": 1.5, "C10–O15": 1.3, "Al1–N20": 1.98, "C16–N20": 1.49, "N20–C21": 1.49}, "bader_charge_e": -1.17, "bader_charges_e": {"Al1": 0.84, "C2": 0.0, "C6": 0.71, "O7": -1.36, "C8": -0.03, "C10": 0.72, "C11": 0.01, "O15": -1.35, "C16": 0.29, "N20": -1.52, "C21": 0.28}, "work_function_eV": {"clean": 4.58, "with_it": 3.57}, "d_band_centre_of_the_bonded_atoms_when_clean_eV": -3.3, "largest_move_of_a_slab_atom_Å": 0.51, "wavenumbers_cm-1": "35i 36 69 92 109 110 119 135 150 170 178 181 186 190 204 214 226 282 293 303 356 367 390 453 480 500 513 609 629 795 864 926 937 990 1002 1006 1009 1011 1069 1082 1128 1178 1195 1257 1330 1340 1347 1382 1393 1403 1408 1410 1413 1423 1434 1439 1452 1465 1524 2861 2900 2902 2911 2961 2964 2967 2974 2994 3030 3045 3046 3108", "structure_Å": "Al1 0.00 0.00 0.83; C2 -2.88 5.91 3.20; H3 -2.38 6.29 4.10; H4 -3.94 5.69 3.41; H5 -2.88 6.69 2.41; C6 -2.21 4.70 2.65; O7 -2.75 4.14 1.60; C8 -1.05 4.17 3.23; H9 -0.70 4.64 4.14; C10 -0.31 3.07 2.76; C11 0.86 2.57 3.54; H12 0.83 1.48 3.63; H13 1.78 2.81 2.96; H14 0.94 3.03 4.53; O15 -0.55 2.45 1.65; C16 -2.28 0.40 2.77; H17 -2.56 1.35 2.29; H18 -1.61 0.61 3.62; H19 -3.20 -0.07 3.16; N20 -1.64 -0.52 1.80; C21 -1.46 -1.83 2.48; H22 -0.96 -2.55 1.82; H23 -0.85 -1.71 3.39; H24 -2.44 -2.25 2.76; Al(s) 0.12 0.14 -1.89; Al(s) -0.71 2.47 -0.24; Al(s) -0.19 -2.61 -0.83; Cu(s) 1.84 -1.19 -0.21; Al(s) -2.77 -0.46 0.06; Al(s) 2.19 1.39 -0.08; Al(s) -3.28 4.59 -0.06"}}, "notes": ["Whatever has over nine atoms other than H is in a wider cell than the rest. Each energy is taken against its own cell's clean slab."], "run_times": ["a search for a fragment's poses with the learned potential PET-MAD (120 atoms): 1,390 s on 16 vCPUs (AMD EPYC).", "a search for a step's saddles with the learned potential PET-MAD (120 atoms): 2,692 s on 16 vCPUs (AMD EPYC).", "rev-vdW-DF2 search for a saddle and its ends in our DFT code, with the learned potential PET-MAD choosing the steps, 2 runs (120 atoms): 1,042 to 2,957 s each on 16 vCPUs (AMD EPYC, Intel Xeon).", "rev-vdW-DF2 relaxation of a slab in our DFT code (96 atoms): 142 s on 16 vCPUs (Intel Xeon).", "rev-vdW-DF2 single point on a slab in our DFT code, with a search for lower electronic states, 3 runs (96 to 120 atoms): 40 to 435 s each on 16 vCPUs (Intel Xeon).", "r²SCAN+rVV10 single point on a slab in our DFT code, with a search for lower electronic states, 2 runs (96 to 120 atoms): 136 to 140 s each on 16 vCPUs (AMD EPYC, Intel Xeon).", "optB88-vdW single point on a slab in our DFT code, with a search for lower electronic states, 2 runs (96 to 120 atoms): 31 to 70 s each on 16 vCPUs (AMD EPYC).", "RPBE single point on a slab in our DFT code, with a search for lower electronic states, 2 runs (96 to 120 atoms): 27 to 48 s each on 16 vCPUs (AMD EPYC).", "searches for saddles and their ends with a learned potential, and not DFT (120 atoms): 21 s on one shared H100.", "rev-vdW-DF2 force constants of an adsorbate by finite differences in our DFT code, 4 runs (120 atoms): 761 to 2,123 s each on 16 vCPUs (AMD EPYC, Intel Xeon)."]}